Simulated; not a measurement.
{"formula": "InPS4", "space_group": "I-4", "property": "the gap in a hybrid whose share of exact exchange follows the crystal's screening", "method": {"name": "a dielectric-dependent hybrid, starting from the crystal as relaxed in r²SCAN", "program": "dft", "run_in": "DD-r²SCANH with spin–orbit coupling", "in_general": "DD-r²SCANH is r²SCAN with a share 1/ε∞ of exact exchange at every range. Elements beyond Ni bring spin–orbit coupling, except beside some lanthanides. Zero-point motion, narrowing wide gaps by up to 1 eV, is omitted. Allowing for both, over 39 solids (Riemelmoser et al., 2026, Nat. Commun. 17, 8323) its mean error was 0.1 eV for gaps under 4.5 eV and 0.4 above. HSE06 rivals it only below 2 eV. The DFT code gives the permittivity and the levels, and our own scripts find the band edges among them.", "caveats": ["This hybrid has no fitted number, but its authors chose r²SCAN as its base by agreement with measured band gaps, and this crystal may have been among those compared."]}, "notes": ["The DFT code calculated the crystal as relaxed in r²SCAN, with no atom moved, in the dielectric-dependent hybrid DD-r²SCANH, which here is r²SCAN with 19.6% exact exchange at every range."], "structure": {"cell": {"a": 5.757, "c": 9.043}, "sites": [["In", "2a", 0, 0, 0], ["P", "2c", 0, 0.5, 0.25], ["S", "8g", 0.1953, 0.2688, 0.3693]], "relaxed_in": "r²SCAN", "starting_structure": "a measured one from the Crystallography Open Database"}, "values": {"band_gap_by_DD-r²SCANH_in_eV": 4.12, "excess_of_the_least_direct_gap_over_the_band_gap_by_DD-r²SCANH_in_eV": 0.1, "electronic_permittivity_by_r²SCAN": 5.11}, "notes_on_the_results": {"notes": ["That share is the inverse of the electronic permittivity, which by perturbation theory in r²SCAN is 5.11, the mean of the principal values 5.03, 5.03 and 5.29.", "Band gap in DD-r²SCANH, with spin–orbit coupling: 4.12 eV, indirect, from the zone-boundary point k = (0.5, 0.5, 0) to Γ. The least direct gap is 4.22 eV, at the zone-boundary point k = (0.5, 0.5, 0). Without the coupling the band gap is the same. Here k is in the reciprocal axes of the conventional cell."]}, "run_times": {"this_calculation": ["r²SCAN DFPT permittivity and Born charges with their ground state (6 atoms, 5×5×5 k-mesh, 5×5×5 k-mesh for the density and further k-points of its own for the field's response): 7 s on 16 vCPUs (Intel Xeon).", "r²SCAN-based global hybrid single point with band energies (6 atoms, 4×4×4 k-mesh, bands at 1 k-point): 17 s on 16 vCPUs (Intel Xeon).", "r²SCAN+SOC single point with band energies (6 atoms, 4×4×4 k-mesh, with a search for the band edges over many further k-points): 4 s on 16 vCPUs (AMD EPYC).", "r²SCAN-based global hybrid+SOC single point (6 atoms, 4×4×4 k-mesh): 41 s on 16 vCPUs (AMD EPYC).", "Together these used 18 vCPU-minutes."]}}